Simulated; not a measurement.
{"formula": "Sr2CrNbO6", "space_group": "C2/m", "property": "magnetic ground state among collinear orders", "method": {"name": "r²SCAN+U (U = 1 eV on Cr)", "program": "dft", "known_error": "On oxides and halides with a U in our tests, it told rightly whether a magnet has a net moment or is an antiferromagnet in 158 of 184, missed measured ordered moments by 0.3 μB on average, and gave an order to 10 of 11 that really have none. Its competing phases and elements may have used one too. Put on one zero, their energies agreed within 0.13 meV per atom in nine of ten, but about one magnetic run in fifty ended in another state."}, "notes": ["The moments are spins alone, and a site's is that within a sphere whose radius is about 0.4 of its atom's shortest bond.", "In our tests on oxides, the gap in r²SCAN with a U missed measured ones by 0.5 eV on average, and was about as often too wide as too narrow."], "caution": "Some of these results are doubtful; see the notes after them.", "values": {"magnetic_order": "antiferromagnetic", "kind_of_order_is_decided_in_this_method": true, "net_moment_μB_per_formula_unit": 0.0, "site_moments_μB": {"Cr": [2.37, -2.37]}, "list_of_orders": [{"order": "the ground state's order (spins opposed in 3/5 of the Cr–Cr pairs at 5.57 Å and all at 5.59 Å)", "energy_meV_per_magnetic_atom": -25}, {"order": "spins opposed in 4/5 of the Cr–Cr pairs at 5.57 Å and none at 5.59 Å", "energy_meV_per_magnetic_atom": -25}, {"order": "spins opposed in 3/5 of the Cr–Cr pairs at 5.57 Å and none at 5.59 Å", "energy_meV_per_magnetic_atom": -22}, {"order": "spins opposed in 2/5 of the Cr–Cr pairs at 5.57 Å and all at 5.59 Å", "energy_meV_per_magnetic_atom": -21}, {"order": "parallel spins", "energy_meV_per_magnetic_atom": 0}]}, "structure": {"cell": {"a": 9.654, "b": 5.572, "c": 5.594, "beta": 125.39}, "sites": [["Sr", "4i", 0.2503, 0, 0.7516], ["Cr", "2a", 0, 0, 0], ["Nb", "2d", 0, 0.5, 0.5], ["O", "4i", 0.2501, 0, 0.2887], ["O", "8j", 0.0198, 0.2499, 0.7696]], "relaxed_in": "r²SCAN+U (U = 1 eV on Cr)", "starting_structure": "a calculated one from the Alexandria database"}, "ground_state": {"method": "r²SCAN+U", "program": "dft", "energy_above_hull_meV_per_atom": 0}, "notes_on_the_results": {"notes": ["By their coarse meshes of k-points, the list's energies can be several meV off.", "Spins are opposed in 3/5 of the Cr–Cr pairs at 5.57 Å and in all at 5.59 Å. The spins form alternating (1 1 −1) layers, 3.9 Å apart.", "This is the lowest state found from seven collinear starts. The list's distances and energies, per Cr, are from rougher runs with fewer k-points, on the structure relaxed from parallel spins. With the full k-points, and relaxed only where that promised a gain, this state lies 25 meV per Cr below parallel spins. Relaxing this order promised next to no gain, so its structure is the one to which the parallel start relaxed. The list leaves out the state without moments, which lies at +2767."]}}